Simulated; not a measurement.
{"formula": "K2Hg(CN)4", "space_group": "Fd-3m", "property": "the elastic constants, and the bulk, shear and Young's moduli", "method": {"name": "small strains, starting from the crystal as relaxed in revPBE+D3", "program": "our DFT code", "run_in": "revPBE+D3", "as_run": ["Our DFT code strained the relaxed crystal, in revPBE+D3."], "in_general": "The cell is strained slightly along each independent direction, its atoms are relaxed, and the elastic constants are read from the stresses, in the ground state's own method and magnetic order. The moduli are Hill's means for a dense polycrystal at 0 K. They say how a perfect crystal gives at first, and nothing of when it yields or breaks. Our DFT code, VASP or ABINIT gives the forces and stresses, and our own scripts fit the constants to them. Outside our DFT code they also relax the atoms, and they correct VASP's stress for its cutoff."}, "notes": ["Our DFT code strained the relaxed crystal, in revPBE+D3."], "values": {"bulk_modulus_in_GPa": 13, "shear_modulus_in_GPa": 2, "Young's_modulus_in_GPa": 6}, "structure": {"origin_choice": 2, "cell": {"a": 12.989}, "sites": [["K", "16c", 0, 0, 0], ["Hg", "8b", 0.375, 0.375, 0.375], ["C", "32e", 0.2773, 0.2773, 0.2773], ["N", "32e", 0.2252, 0.2252, 0.2252]], "relaxed_in": "revPBE+D3", "starting_structure": "a calculated one from the Materials Project"}, "notes_on_the_results": {"notes": ["Elastic constants in GPa (atoms relaxed under strains of about 1%): C₁₁ = 18.6, C₁₂ = 10.8, C₄₄ = 1.5.", "A polycrystal, by Hill's mean: bulk modulus 13.4 GPa, shear modulus 2.3 GPa, Young's modulus 6.4 GPa, Poisson's ratio 0.42."]}, "run_times": {"this_calculation": ["Our DFT code, revPBE+D3 relaxation in a fixed cell for the elastic constants, 2 runs (22 atoms, 4×4×4 k-mesh, 5 steps): 16 s each on 16 vCPUs (AMD EPYC).", "Our DFT code, revPBE+D3 relaxation in a fixed cell for the elastic constants (22 atoms, 4×4×4 k-mesh, 1 step): 8 s on 4 vCPUs (AMD EPYC).", "Together these used 9.1 vCPU-minutes."]}}